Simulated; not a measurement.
{"formula": "ThGe", "space_group": "Fm-3m", "property": "plasma frequency and Fermi velocity", "method": {"name": "r²SCAN", "program": "The DFT code and BoltzTraP2 26.3.1", "known_error": "In our tests on 28 metals, its plasma frequencies missed the measured ones by 13% in the median and were mostly too high, most of all in the magnets Fe and FeSn, at 1.7 and 2.6 times the measured."}, "notes": ["BoltzTraP2 interpolated the bands from 286 irreducible k-points. The sums over the Fermi surface are at 300 K, without spin–orbit coupling. The plasma frequency is Drude's, unscreened. All electrons are taken to have one mean free path λ, which isn't calculated. Correlations that make electrons heavier are left out."], "values": {"plasma_frequency_eV": 1.64, "rms_fermi_velocity_1e5_m_per_s": 3.56, "resistivity_times_mean_free_path_1e-16_ohm_m2": 70.8}, "structure": {"cell": {"a": 6.093}, "sites": [["Th", "4a", 0, 0, 0], ["Ge", "4b", 0.5, 0.5, 0.5]], "relaxed_in": "r²SCAN", "starting_structure": "a measured one from the Crystallography Open Database"}, "ground_state": {"method": "r²SCAN", "program": "dft", "energy_above_hull_meV_per_atom": 0, "magnetic_order": "none"}, "notes_on_the_results": {"notes": ["On their own k-mesh, these sums have 0.23 states per eV and atom at the Fermi level.", "The remaining notes are on the crystal's structure and ground state.", "Spin–orbit coupling takes the ground state's density of states at the Fermi level from 0.24 to 0.18 per eV per atom."]}, "run_times": {"this_property": ["r²SCAN single point with band energies, 5 runs (2 atoms, 9×9×9 k-mesh): from 5 s (bands at 56 k-points) to 8 s (bands at 320 k-points) on 4 vCPUs (AMD EPYC), summing to 32 s.", "BoltzTraP2, band interpolation and Boltzmann transport, 3 runs (2 atoms, 4 bands): from 5 s (286 irreducible k-points) to 8 s (120 irreducible k-points) on 4 vCPUs (AMD EPYC), summing to 21 s.", "Together these used 3.5 vCPU-minutes."]}}